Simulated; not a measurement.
{"formula": "HfCo5B2", "space_group": "Immm", "property": "magnetocrystalline anisotropy and orbital moments", "method": {"name": "r²SCAN with spin–orbit coupling, in the projected form, by second variation, summed by tetrahedra, without the spins' canting", "program": "dft", "known_error": "On 20 ferromagnetic metals in our tests, given their measured structures and orders, it had the measured easy direction for 16 and the anisotropy constant within a factor of two for 10, but another order can reverse its sign. r²SCAN has no unique form for spins that can tilt. On 60 random magnets with small cells, in the DFT code but with smearing, older PAW data and coarser k-meshes, the spin–orbit part in its multicollinear form, which we trust less, differed from the projected form's by a median of 21%, and had the other sign for 6."}, "notes": ["The anisotropy field is 2K/M, the magnetic hardness is √(K/μ₀M²), and the bound on the energy product is for a coercivity as large as that field.", "With so heavy an element, second variation can be a third off a self-consistent result.", "The anisotropy is for 0 K, and includes the dipolar energy. We haven't tested the orbital moments against measurements.", "An element's sites are numbered as they come in the structure.", "The remaining notes are on the crystal's structure and ground state.", "r²SCAN puts the magnetic metals Cr, Fe and Co too low in energy beside many of their compounds, so one that has been made can seem unstable, most of all where that element is among its competing phases.", "r²SCAN can give a metal moments that are too large, or that the real one lacks, and can choose the wrong order."], "structure": {"cell": {"a": 3.156, "b": 6.39, "c": 8.307}, "sites": [["Hf", "2a", 0, 0, 0], ["Co", "2d", 0.5, 0, 0.5], ["Co", "8l", 0, 0.1918, 0.3466], ["B", "4j", 0.5, 0, 0.2481]], "relaxed_in": "r²SCAN", "starting_structure": "a calculated one from the Alexandria database"}, "values": {"anisotropy_constant_MJ_per_m3": 0.61, "anisotropy_energy_meV_per_magnetic_atom": 0.064, "easy_axis": "c", "hard_axis": "b", "direction_is_clear_of_the_k_point_error": true, "anisotropy_field_T": 1.8, "magnetic_hardness_parameter": 1.04, "bound_on_the_energy_product_kJ_per_m3": 141, "spin_magnetisation_T": 0.84, "orbital_moments_μB": {"spins along c": {"Hf": -0.016, "Co1": 0.075, "Co2": 0.057, "B": -0.002}, "spins along a": {"Hf": -0.015, "Co1": 0.039, "Co2": 0.051, "B": -0.002}}}, "ground_state": {"method": "r²SCAN", "program": "dft", "energy_above_hull_meV_per_atom": 158, "magnetic_order": "ferromagnetic"}, "notes_on_the_results": {"notes": ["Spin–orbit coupling is added to the collinear state by second variation. In r²SCAN the spin moments within atomic spheres are Hf −0.10, Co1 1.41, Co2 1.29, B −0.08 μB.", "The easiest direction is c. Spins along a cost 0.064 meV per magnetic atom more, and along b, the hardest, 0.129. The barrier between the first two is K = 0.61 MJ/m³, to within about 0.04 from the k-points and how they are summed.", "In meV per magnetic atom, the energy along a less that along c is made of +0.059 from spin–orbit coupling in second variation with smearing, +0.009 from removing the smearing and −0.004 from the dipolar fields between the atoms (without a sample's shape). Half the change in each element's spin–orbit energy is Hf −0.015, Co +0.070, B +0.000. That splits what two elements cause together equally between them, and would add up to the first part if second order were exact.", "Orbital moments are means over a site's atoms, projected on orthogonalised (Löwdin) atomic orbitals, in second variation, and positive where parallel to the atom's spin.", "The dipolar part is summed over the spin density of the run without spin–orbit coupling. It leaves out each atom's field on itself, taking an atom to be all the points that lie nearest to it.", "In its projected form, r²SCAN sees the spin density only along the direction that is being tested, so a tilt of the spins away from that direction has no exchange field. Symmetry lets the spins cant when they lie along some of these directions. The projected form leaves out the energy of that canting, which can exceed the whole anisotropy, and reverse its sign.", "The finest k-mesh has 5,184 points. The directions' energies are summed on it by tetrahedra, which have no smearing but converge more slowly with the k-mesh. The density, the spin and orbital moments and the elements' shares have a Gaussian smearing of 0.1 eV. The PAW data and the cutoff, of 561 eV, are the defaults of the DFT code."]}, "run_times": {"this_property": ["r²SCAN single point (8 atoms, 648 k-points, spin-polarised): 69 s on 4 vCPUs (Intel Xeon).", "NumPy and SciPy, dipolar sum over the spin density: 6 s on 4 vCPUs (Intel Xeon).", "r²SCAN single point with force-theorem magnetic anisotropy, continued from the converged state (8 atoms, 648 k-points, 5,184-point k-mesh for the non-self-consistent bands, spin-polarised): 8.7 min on 4 vCPUs (Intel Xeon).", "Together these used 40 vCPU-minutes."]}}